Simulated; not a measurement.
{"material": "amorphous La₂O₃", "defect": "Lu in place of La", "method": "These results are calculated by density functional theory, in the hybrid HSE06 unless a key names another functional. The film is modelled by 6 periodic cells, with no surface, which were chosen from 9 for a low energy and a wide gap. First the learned potential PET-MAD-S 1.6 quenched them from the melt at about 400 K/ps, with springs to keep hot anions from pairing. r²SCAN then aged each by keeping whichever of over 100 local disturbances lowered it, and r²SCAN+rVV10 relaxed it to zero stress. Plain r²SCAN then relaxed its atoms once more. Each site is a random La atom of a cell. The film only relaxes about the defect, and isn't melted or annealed with it, so an impurity that was there during growth may be bonded otherwise. Our plane-wave PAW DFT code relaxed each charge at fixed volume and spin, first in r²SCAN (500 eV) from distorted starts and from the neighbouring charges' structures, and then in HSE06 (450 eV) from the best of those, at Γ. Spin–orbit coupling and zero-point motion are left out. Charged cells have Kumagai and Oba's correction, and vertical levels that of Gake et al., both in our own code, with the film's dielectric constants from perturbation theory in r²SCAN, at Γ in one to three of its cells.", "known_error": "In our tests, mostly on vacancies, H and main-group guests in oxides and nitrides, a site's thermodynamic level in HSE06 moved by 0.05 eV in VASP at the same structures (root mean square), by 0.2 in a cell four times as large, and by 0.2 with 60% more starts, which moved a mean of six sites by 0.1. Most hardly moved, and a few by 1 eV or more. Those starts moved HSE06's vertical levels by 0.4 eV, and formation energies in both HSE06 and r²SCAN by 0.2, apart from two sites in Si₃N₄. Where we compared them, HSE06's gaps of such cells lay from about 1.5 eV under measured ones (SiO₂ and AlN) to about 1 over (Nb₂O₅), so whether a level near an edge is in a real film's gap isn't settled.", "check_against_measurements": "In HSE06, eleven vertical levels in amorphous oxides were 0.9 eV from measured absorption, photoemission and detrapping energies (root mean square), which misses our bar of 0.6, though an absorption also has the attraction that these leave out. The error in a change was 1.2 eV, against 2.1 for predicting none. HSE06's thermodynamic levels in two silicate glasses failed against redox potentials in melts: under 80% of pairs were in order, and changes were worse than predicting none. A melt compensates each charge and these cells don't, and the errors follow the defect's charge, by about 1 eV for each unit.", "definitions": "A level is the Fermi level at which two relaxed charges are equal in energy, whatever barrier lies between them. A vertical level keeps the atoms of its first charge, and has no attraction between electron and hole. Each method's edges are its own highest filled and lowest empty levels of the same cell with nothing added. They can be tail states, and they and the film's own traps can lie on the miscoordinated atoms that a fast quench leaves. U is the level at which a charge gains an electron less that at which it loses one. It is given only at sites where every carrier is on or beside the defect, and the spin on the Lu changes in both steps with no bond between anions made or broken, so its mean needn't be the difference of the mean levels. A carrier counts as spread if under about half of it lies in a sphere of 15 atoms' volume. So small a cell can't hold a shallow, hydrogen-like state. A state with no unpaired electron is spin-restricted. Each method has its own state of each charge, which is the lowest that it found, except that one with a spread carrier has to be 0.7 eV lower to count, and one with a carrier trapped elsewhere 0.5 eV. Charges that weren't tried can be lower, as the film itself can trap further carriers. A bond is any contact within 0.45 Å of the covalent radii's sum that no third atom bridges at over 80°. Formation energies have the Fermi level at the method's own valence edge, and exchange atoms with hcp Lu and double hcp La. They leave out what the glass itself gained, where undoing the defect shows a gain. If the Lu held all the change, its formal valence would be the charge plus 3. An atom's spin or share is that in its Voronoi cell.", "charges_tried": ["+1", "0", "−1"], "site": "6 of 6", "place_angstrom": [11.26, 0.66, 9.32], "bonds_of_the_La_that_was_there_in_r2scan": "O at 2.32, O at 2.34, O at 2.37, O at 2.48, O at 2.48, O at 2.67 Å", "the_host_cells_atoms_by_number_of_bonds_in_r2scan": {"La": {"5": 3, "6": 23, "7": 14, "8": 2}, "O": {"3": 3, "4": 44, "5": 16}}, "structure_before_relaxing_made_from_the_r2scan_host": {"lattice_angstrom": [[11.763, 0.133, 0.508], [0.148, 12.619, -0.641], [0.507, -0.644, 12.442]], "positions_angstrom": {"La1": [4.9, 6.65, 0.11], "La2": [3.25, 6.05, 3.95], "La3": [10.27, 8.8, 2.62], "La4": [2.39, 3.33, 6.77], "La5": [8.41, 4.09, 10.87], "La6": [2.24, -0.14, 11.68], "La7": [8.56, 5.63, 2.0], "La8": [11.44, 1.19, 5.77], "La9": [11.15, 10.33, 11.17], "La10": [7.39, 9.09, 0.15], "La11": [10.57, 4.49, 8.13], "La12": [5.77, 4.69, 7.75], "La13": [5.37, 11.52, 13.13], "La14": [9.02, 0.75, 11.76], "La15": [5.88, 3.0, 1.33], "La16": [10.83, 2.67, 1.48], "La17": [8.22, 11.24, 5.18], "La18": [4.63, 0.29, 8.05], "La19": [3.09, 0.0, 4.68], "La20": [10.42, 10.08, 7.62], "La21": [5.29, 2.91, 4.64], "La22": [7.67, 7.21, 9.2], "La23": [2.41, 2.78, 2.23], "La24": [2.46, 9.59, 0.31], "La25": [1.73, 9.49, 4.25], "La26": [8.2, 12.56, 1.99], "La27": [4.46, 2.84, 10.71], "La28": [0.79, 7.15, 7.1], "La29": [11.17, 6.83, 11.3], "La30": [8.42, 7.64, 5.76], "La31": [1.03, 3.37, 10.28], "La32": [7.15, 10.84, 9.11], "La33": [8.69, 2.94, 4.54], "La34": [11.38, 5.59, 4.7], "La35": [5.13, 8.79, 6.54], "La36": [3.19, 6.36, 9.71], "La37": [1.31, 6.09, 0.81], "La38": [11.7, 11.97, 2.15], "La39": [7.97, 1.79, 7.76], "La40": [2.54, 10.24, 7.99], "La41": [5.28, 9.07, 2.79], "O42": [1.47, 4.91, 2.9], "O43": [10.33, 1.34, 3.71], "O44": [7.55, 0.8, 4.77], "O45": [3.27, 7.17, 1.8], "O46": [4.41, 1.22, 3.04], "O47": [1.11, 7.24, 4.57], "O48": [9.79, 9.48, 5.41], "O49": [9.73, 9.42, 0.28], "O50": [0.74, 4.85, 6.16], "O51": [6.69, 0.79, 0.65], "O52": [1.86, 7.25, 11.5], "O53": [3.02, 7.94, 7.86], "O54": [6.02, 2.31, 9.01], "O55": [9.95, 2.95, 6.5], "O56": [3.56, 10.74, 2.41], "O57": [0.97, 1.09, 1.41], "O58": [6.95, 3.37, 6.25], "O59": [11.13, 8.57, 9.47], "O60": [6.77, 7.31, 1.73], "O61": [8.06, 9.31, 7.71], "O62": [3.36, 11.28, 6.01], "O63": [6.32, 3.8, 12.03], "O64": [1.75, 2.03, 4.67], "O65": [10.68, 6.77, 1.2], "O66": [4.11, 1.57, 6.24], "O67": [8.5, 3.43, 0.53], "O68": [10.13, 4.22, 3.13], "O69": [8.18, 4.81, 8.68], "O70": [12.67, 11.51, 9.62], "O71": [6.72, 9.39, 4.86], "O72": [3.74, 2.07, 0.28], "O73": [3.93, 10.87, 11.56], "O74": [0.88, 9.51, 6.49], "O75": [3.46, 4.86, 11.63], "O76": [0.66, 9.4, 2.09], "O77": [10.22, 12.44, 6.68], "O78": [3.91, 8.33, 4.59], "O79": [7.13, 3.88, 3.13], "O80": [4.99, 10.53, 8.24], "O81": [4.28, 4.15, 2.76], "O82": [9.38, 6.87, 3.82], "O83": [7.45, 9.13, 10.51], "O84": [1.0, 11.84, 3.81], "O85": [10.2, 6.61, 6.96], "O86": [9.74, 0.25, 0.97], "O87": [6.65, 10.83, 1.75], "O88": [8.63, 6.46, 11.32], "O89": [9.62, 11.54, 9.63], "O90": [4.85, 8.98, 0.29], "O91": [0.86, 3.81, 0.19], "O92": [3.5, 4.12, 8.79], "O93": [6.42, 6.92, 7.04], "O94": [0.72, 11.12, -0.45], "O95": [9.54, 11.03, 2.99], "O96": [9.22, 2.01, 9.71], "O97": [11.63, 1.48, 11.48], "O98": [3.16, 1.04, 9.76], "O99": [0.98, 5.73, 9.03], "O100": [10.74, 4.51, 10.67], "O101": [6.94, -0.33, 7.74], "O102": [5.66, 6.17, 9.94], "O103": [4.16, 4.63, 5.79], "O104": [12.28, 2.61, 8.56], "Lu105": [11.26, 0.66, 9.32]}}, "gap_in_hse06_ev": 4.62, "gap_in_r2scan_ev": 3.64, "levels": [{"charges": "+1/0", "above_valence_edge_in_hse06_ev": 0.91, "below_conduction_edge_in_hse06_ev": 3.72, "above_valence_edge_in_r2scan_ev": 0.23, "notes_on_hse06": ["Here a carrier lies mainly on the film's atoms beyond the defect's first neighbours at charge +1, in a trap that the film has anyway or that the defect made."]}, {"charges": "0/−1", "above_valence_edge_in_hse06_ev": 4.03, "below_conduction_edge_in_hse06_ev": 0.6, "above_valence_edge_in_r2scan_ev": 3.27, "notes_on_hse06": ["Here a carrier lies mainly on the film's atoms beyond the defect's first neighbours at charge −1, in a trap that the film has anyway or that the defect made."]}], "gained_by_the_glass_itself_in_hse06_ev": 0.01, "gained_by_the_glass_itself_in_r2scan_ev": 0.03, "states_in_hse06": [{"charge": "+1", "unpaired_electrons": 1, "carriers": "some trapped elsewhere in the film", "lowest_of_the_charges_tried_at_fermi_levels": "below 0.91 eV", "formation_energy_in_r2scan_ev": -1.07, "correction_included_in_hse06_ev": 0.05, "bonds_of_the_added_Lu": "O at 2.15, O at 2.16, O at 2.17, O at 2.24, O at 2.29, O at 2.62 Å", "atoms_with_most_spin": [{"atom": "O90", "spin": 0.63, "from_the_added_atom_angstrom": 8.9, "bonds": "La at 2.44, La at 2.48, La at 2.55, La at 2.89, La at 3.15 Å"}, {"atom": "O45", "spin": 0.37, "from_the_added_atom_angstrom": 9.1, "bonds": "La at 2.41, La at 2.61, La at 2.62, La at 2.85, La at 3.07 Å"}], "other_minima": [{"uncorrected_energy_over_this_in_hse06_ev": 0.61, "unpaired_electrons": 1, "carriers": "on or beside the defect"}, {"uncorrected_energy_over_this_in_hse06_ev": 0.69, "unpaired_electrons": 1, "carriers": "on or beside the defect"}], "unpaired_electrons_tried_in_either_method": [1], "starts": {"HSE06": 3, "r²SCAN": 13}, "largest_force_ev_per_angstrom": 0.019, "relaxed_positions_of_atoms_that_moved_over_0.15_angstrom": {"La1": [4.97, 6.59, -0.05], "La2": [3.29, 5.79, 4.13], "La3": [10.49, 8.71, 2.91], "La4": [2.46, 3.5, 6.87], "La5": [8.63, 4.23, 10.99], "La6": [2.38, -0.02, 11.77], "La8": [11.5, 1.35, 5.82], "La9": [11.02, 10.61, 10.96], "La10": [7.55, 9.16, 0.32], "La11": [10.44, 4.4, 8.11], "La12": [5.99, 4.78, 7.63], "La13": [5.39, 11.41, 13.45], "La14": [8.47, 0.85, 11.57], "La15": [5.83, 3.09, 1.45], "La16": [10.69, 2.67, 1.28], "La17": [7.83, 11.06, 4.7], "La18": [4.6, 0.07, 8.13], "La19": [3.0, -0.04, 4.84], "La20": [10.45, 10.42, 7.44], "La21": [5.39, 2.61, 4.77], "La22": [7.61, 7.34, 9.39], "La23": [2.38, 2.72, 2.38], "La24": [2.3, 9.64, 0.09], "La25": [1.74, 9.46, 4.05], "La26": [8.31, 12.61, 1.86], "La27": [4.64, 2.68, 10.72], "La29": [11.19, 7.06, 11.36], "La30": [8.48, 7.69, 5.95], "La35": [4.95, 8.73, 6.57], "La36": [3.25, 6.2, 9.61], "La39": [7.97, 1.33, 7.91], "La40": [2.26, 10.21, 7.93], "La41": [5.18, 8.88, 2.84], "O42": [1.57, 4.91, 2.79], "O43": [10.18, 1.27, 3.61], "O44": [7.31, 0.9, 4.47], "O45": [3.4, 7.46, 1.56], "O46": [4.23, 1.15, 3.16], "O47": [0.44, 7.58, 3.7], "O48": [9.55, 9.64, 5.36], "O49": [9.75, 9.58, -0.04], "O50": [1.57, 5.34, 5.65], "O51": [6.55, 0.86, 0.9], "O52": [1.84, 7.13, 11.34], "O54": [6.46, 1.04, 9.74], "O55": [10.43, 3.48, 6.0], "O56": [3.63, 10.71, 2.68], "O58": [7.12, 3.07, 6.52], "O59": [11.41, 8.6, 9.49], "O61": [8.34, 9.19, 7.96], "O62": [3.33, 11.16, 6.1], "O65": [10.63, 6.97, 1.28], "O66": [4.13, 1.47, 6.38], "O69": [8.2, 5.0, 8.79], "O70": [12.18, 11.56, 8.94], "O71": [6.58, 9.16, 4.89], "O72": [3.61, 2.24, 0.32], "O73": [3.93, 10.94, 11.84], "O74": [0.81, 9.4, 6.29], "O76": [0.76, 9.68, 1.84], "O77": [10.27, 12.83, 6.79], "O78": [3.72, 8.13, 4.61], "O81": [4.31, 4.01, 2.93], "O82": [9.27, 6.83, 3.95], "O83": [7.37, 9.28, 10.75], "O85": [10.42, 6.41, 6.86], "O86": [9.5, 0.43, 0.64], "O87": [6.69, 10.74, 2.02], "O89": [9.38, 11.84, 9.45], "O90": [4.67, 8.98, 0.35], "O91": [0.53, 4.08, 0.06], "O92": [4.04, 3.98, 8.73], "O94": [0.68, 11.28, -0.76], "O95": [9.61, 10.95, 2.79], "O96": [9.33, 2.23, 9.62], "O97": [11.86, 1.47, 11.32], "O99": [1.35, 5.24, 8.51], "O100": [10.87, 4.74, 10.57], "O101": [6.93, -0.67, 7.4], "O102": [5.6, 6.37, 10.04], "O103": [4.42, 4.51, 5.83], "O104": [12.16, 2.47, 8.34], "Lu105": [11.11, 0.9, 9.38]}}, {"charge": "0", "unpaired_electrons": 0, "lowest_of_the_charges_tried_at_fermi_levels": "above 0.91 eV and below 4.03 eV", "formation_energy_in_r2scan_ev": -0.84, "bonds_of_the_added_Lu": "O at 2.15, O at 2.16, O at 2.17, O at 2.25, O at 2.30, O at 2.59 Å", "unpaired_electrons_tried_in_either_method": [0], "starts": {"HSE06": 1, "r²SCAN": 13}, "largest_force_ev_per_angstrom": 0.019, "relaxed_positions_of_atoms_that_moved_over_0.15_angstrom": {"La2": [3.26, 5.79, 4.01], "La3": [10.48, 8.71, 2.86], "La4": [2.46, 3.53, 6.85], "La5": [8.6, 4.27, 10.99], "La6": [2.38, 0.0, 11.75], "La8": [11.49, 1.35, 5.79], "La9": [11.02, 10.59, 10.94], "La10": [7.48, 9.18, 0.29], "La11": [10.41, 4.39, 8.11], "La12": [5.99, 4.79, 7.58], "La13": [5.45, 11.32, 13.44], "La14": [8.47, 0.85, 11.54], "La16": [10.69, 2.68, 1.26], "La17": [7.8, 11.04, 4.62], "La18": [4.59, 0.07, 8.14], "La19": [3.0, -0.07, 4.83], "La20": [10.44, 10.45, 7.38], "La21": [5.38, 2.59, 4.75], "La22": [7.59, 7.35, 9.38], "La23": [2.38, 2.67, 2.38], "La24": [2.41, 9.67, 0.09], "La25": [1.71, 9.43, 4.03], "La26": [8.36, 12.63, 1.84], "La27": [4.63, 2.75, 10.71], "La29": [11.19, 7.07, 11.4], "La30": [8.47, 7.7, 5.93], "La35": [4.93, 8.74, 6.54], "La36": [3.26, 6.22, 9.62], "La39": [7.97, 1.33, 7.88], "La40": [2.24, 10.19, 7.93], "La41": [5.14, 8.82, 2.8], "O42": [1.5, 4.8, 2.8], "O43": [10.19, 1.28, 3.58], "O44": [7.33, 0.91, 4.45], "O45": [3.39, 7.01, 1.8], "O46": [4.23, 1.07, 3.16], "O47": [0.42, 7.55, 3.65], "O48": [9.54, 9.65, 5.31], "O49": [9.74, 9.6, -0.02], "O50": [1.54, 5.35, 5.64], "O51": [6.56, 0.84, 0.88], "O52": [1.92, 7.16, 11.39], "O54": [6.47, 1.02, 9.72], "O55": [10.41, 3.47, 5.99], "O56": [3.59, 10.65, 2.66], "O57": [0.87, 1.2, 1.34], "O58": [7.12, 3.07, 6.49], "O59": [11.46, 8.59, 9.52], "O61": [8.38, 9.2, 7.91], "O62": [3.33, 11.14, 6.1], "O65": [10.61, 6.96, 1.27], "O66": [4.14, 1.44, 6.36], "O69": [8.18, 5.01, 8.78], "O70": [12.18, 11.57, 8.91], "O71": [6.56, 9.13, 4.87], "O72": [3.6, 2.29, 0.3], "O73": [3.94, 10.99, 11.84], "O74": [0.79, 9.39, 6.28], "O75": [3.45, 4.72, 11.51], "O76": [0.79, 9.66, 1.8], "O77": [10.28, 12.84, 6.76], "O78": [3.69, 8.13, 4.63], "O81": [4.29, 3.92, 2.94], "O82": [9.25, 6.83, 3.93], "O83": [7.48, 9.34, 10.69], "O85": [10.4, 6.41, 6.86], "O86": [9.51, 0.43, 0.6], "O87": [6.75, 10.75, 2.13], "O88": [8.64, 6.59, 11.39], "O89": [9.39, 11.86, 9.4], "O90": [4.84, 9.11, 0.41], "O91": [0.5, 4.08, 0.03], "O92": [4.07, 4.01, 8.7], "O94": [0.71, 11.26, -0.81], "O95": [9.66, 10.97, 2.77], "O96": [9.32, 2.25, 9.6], "O97": [11.86, 1.47, 11.3], "O99": [1.37, 5.23, 8.5], "O100": [10.85, 4.76, 10.55], "O101": [6.92, -0.67, 7.35], "O102": [5.58, 6.45, 10.07], "O103": [4.42, 4.5, 5.8], "O104": [12.15, 2.49, 8.33], "Lu105": [11.11, 0.9, 9.37]}}, {"charge": "−1", "unpaired_electrons": 1, "carriers": "some trapped elsewhere in the film", "lowest_of_the_charges_tried_at_fermi_levels": "above 4.03 eV", "formation_energy_in_r2scan_ev": 2.43, "correction_included_in_hse06_ev": 0.03, "bonds_of_the_added_Lu": "O at 2.15, O at 2.17, O at 2.17, O at 2.24, O at 2.29, O at 2.56 Å", "atoms_with_most_spin": [{"atom": "La12", "spin": 0.2, "from_the_added_atom_angstrom": 6.6, "bonds": "O at 2.32, O at 2.38, O at 2.42, O at 2.44, O at 2.57, O at 2.96 Å"}, {"atom": "La27", "spin": 0.19, "from_the_added_atom_angstrom": 6.0, "bonds": "O at 2.39, O at 2.39, O at 2.43, O at 2.44, O at 2.45, O at 3.13 Å"}, {"atom": "La39", "spin": 0.11, "from_the_added_atom_angstrom": 3.5, "bonds": "O at 2.33, O at 2.34, O at 2.41, O at 2.44, O at 2.52 Å"}, {"atom": "La5", "spin": 0.1, "from_the_added_atom_angstrom": 4.5, "bonds": "O at 2.38, O at 2.39, O at 2.40, O at 2.44, O at 2.46, O at 2.53 Å"}], "unpaired_electrons_tried_in_either_method": [1], "starts": {"HSE06": 2, "r²SCAN": 13}, "largest_force_ev_per_angstrom": 0.013, "relaxed_positions_of_atoms_that_moved_over_0.15_angstrom": {"La2": [3.27, 5.78, 4.0], "La3": [10.48, 8.7, 2.82], "La4": [2.45, 3.51, 6.82], "La6": [2.41, 0.02, 11.73], "La9": [11.05, 10.54, 10.93], "La10": [7.5, 9.18, 0.3], "La12": [5.99, 4.74, 7.63], "La13": [5.46, 11.3, 13.45], "La14": [8.47, 0.76, 11.53], "La16": [10.68, 2.68, 1.21], "La17": [7.79, 11.03, 4.62], "La18": [4.58, 0.06, 8.13], "La19": [2.99, -0.06, 4.83], "La20": [10.44, 10.44, 7.37], "La21": [5.39, 2.6, 4.75], "La22": [7.59, 7.36, 9.38], "La23": [2.38, 2.66, 2.37], "La24": [2.4, 9.67, 0.06], "La25": [1.71, 9.44, 4.0], "La26": [8.36, 12.63, 1.85], "La27": [4.62, 2.85, 10.69], "La29": [11.16, 7.0, 11.36], "La30": [8.47, 7.68, 5.91], "La34": [11.34, 5.49, 4.59], "La35": [4.93, 8.69, 6.55], "La36": [3.22, 6.23, 9.6], "La39": [7.9, 1.33, 7.93], "La40": [2.26, 10.19, 7.9], "La41": [5.14, 8.82, 2.81], "O42": [1.51, 4.8, 2.78], "O43": [10.19, 1.27, 3.59], "O44": [7.33, 0.93, 4.44], "O45": [3.39, 7.03, 1.8], "O46": [4.22, 1.06, 3.15], "O47": [0.43, 7.55, 3.6], "O48": [9.54, 9.64, 5.29], "O49": [9.77, 9.53, -0.03], "O50": [1.55, 5.34, 5.62], "O51": [6.57, 0.8, 0.92], "O52": [1.9, 7.16, 11.38], "O54": [6.62, 0.59, 9.86], "O55": [10.44, 3.49, 5.96], "O56": [3.58, 10.65, 2.67], "O57": [0.87, 1.21, 1.31], "O58": [7.14, 3.09, 6.46], "O59": [11.45, 8.57, 9.49], "O61": [8.43, 9.15, 7.89], "O65": [10.62, 6.93, 1.24], "O66": [4.13, 1.46, 6.37], "O67": [8.46, 3.39, 0.36], "O68": [10.08, 4.2, 2.98], "O69": [8.29, 5.14, 8.71], "O70": [12.22, 11.56, 8.91], "O71": [6.56, 9.11, 4.88], "O72": [3.61, 2.29, 0.3], "O73": [3.95, 11.0, 11.83], "O74": [0.8, 9.4, 6.25], "O76": [0.79, 9.66, 1.77], "O77": [10.25, 12.84, 6.76], "O78": [3.68, 8.13, 4.63], "O80": [4.88, 10.39, 8.27], "O81": [4.29, 3.91, 2.95], "O82": [9.25, 6.82, 3.89], "O83": [7.51, 9.35, 10.71], "O85": [10.44, 6.42, 6.78], "O86": [9.55, 0.38, 0.63], "O87": [6.76, 10.74, 2.16], "O89": [9.48, 11.78, 9.41], "O90": [4.84, 9.14, 0.42], "O91": [0.51, 4.08, 0.0], "O92": [3.9, 4.06, 8.7], "O94": [0.74, 11.26, -0.83], "O95": [9.67, 10.95, 2.73], "O96": [9.29, 2.19, 9.6], "O97": [11.87, 1.46, 11.28], "O99": [1.22, 5.29, 8.51], "O100": [10.79, 4.69, 10.56], "O101": [6.89, -0.68, 7.3], "O102": [5.56, 6.41, 10.04], "O103": [4.42, 4.48, 5.81], "O104": [12.15, 2.47, 8.33], "Lu105": [11.1, 0.88, 9.35]}}]}